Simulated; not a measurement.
{"formula": "CuIn4SnS8", "space_group": "R3m", "property": "Mössbauer parameters", "of": {"nucleus": "119Sn"}, "method": {"name": "r²SCAN", "program": "dft", "known_error": "In our tests its isomer shifts missed 27 measured ones by 0.12 mm/s on average, and its splittings were typically a quarter off, and too large for tin(II)."}, "notes": ["The parameters are for atoms at rest. Velocities are for the γ ray of 23.87 keV. The splitting has the sign of eQVzz, for the excited level's tabulated quadrupole moment Q of −132 mb (Stone, IAEA, INDC(NDS)-0833, 2021).", "The isomer shift is against CaSnO₃ or SnO₂, from the density at the nucleus by a straight line that is fitted to the measured shifts of 27 sites. How well it ranks similar crystals hasn't been tested.", "Spin–orbit coupling is left out, which can move the gradients at and beside In and Sn. In our tests it moved some heavy elements' by next to nothing, and Bi's in Bi₂Se₃ by over half."], "values": {"sites": {"Sn": {"isomer_shift_mm_per_s": 2.58, "quadrupole_splitting_mm_per_s": 0.05, "Vzz_1e21_V_per_m2": -0.59, "asymmetry": 0, "Vzz_axis": "along c"}}}, "structure": {"cell": {"a": 7.663, "c": 18.483}, "sites": [["Cu", "3a", 0, 0, 0], ["In", "3a", 0, 0, 0.244], ["In", "9b", 0.1741, 0.8259, 0.4536], ["Sn", "3a", 0, 0, 0.6282], ["S", "3a", 0, 0, 0.3802], ["S", "3a", 0, 0, 0.8696], ["S", "9b", 0.1664, 0.8336, 0.7075], ["S", "9b", 0.1773, 0.8227, 0.2016]], "relaxed_in": "r²SCAN", "starting_structure": "a calculated one from the Alexandria database"}, "ground_state": {"method": "r²SCAN", "program": "dft", "energy_above_hull_meV_per_atom": 40, "magnetic_order": "none"}, "notes_on_the_results": {"notes": ["By Löwdin's projections, Sn's valence shell holds 1.50 s and 1.81 p electrons, of which the p orbital along the axis of Vzz holds 0.60 electrons, and the two across it 0.61 each on average. These counts move charge from anions to cations, so they compare only between sites with like neighbours, and to about 0.03 electron. In our tests an imbalance of under 0.2 electron followed the gradient poorly. In a few test crystals an s electron was worth about +3.6 mm/s of shift, and a p electron −0.4."]}, "run_times": {"this_property": ["r²SCAN single point with electric field gradients, 2 runs (14 atoms): 11 s (7×7×7 k-mesh) and 20 s (676 k-points) on 16 vCPUs (AMD EPYC).", "r²SCAN single point (14 atoms, 7×7×7 k-mesh): 21 s on 16 vCPUs (AMD EPYC).", "Together these used 14 vCPU-minutes."]}}